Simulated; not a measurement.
{"formula": "KRh(SeO4)2", "space_group": "R-3", "property": "Bader charges", "method": {"name": "r²SCAN, with Bader's analysis of the density", "program": "our DFT code", "known_error": "In our tests on over 100 crystals, our DFT code's and VASP's mean charges of an element differed by 0.01 e in the median, and by about 0.3 e at most, in perchlorates, where our DFT code's match a calculation with all the electrons."}, "notes": ["Sites are numbered by element in the order of the structure's list, and are given only where an element's atoms differ by 0.05 e or more.", "A Bader charge is not an oxidation state: in a salt it's usually smaller, and in an alloy it also counts how the atoms share the space.", "Our own script averages the atoms' charges, and gives any maximum of the density on a bond between two like atoms of a non-metal or metalloid to those atoms.", "The remaining notes are on the crystal's structure and ground state.", "In our tests on compounds of Rh, Ir, Pd, Pt or Au with oxygen or a halogen, the gap in r²SCAN was typically 30 to 50% narrower than HSE06's, which may itself be too wide."], "values": {"mean_charges_e": {"K": 0.91, "Rh": 1.55, "Se": 2.9, "O": -1.03}, "charges_of_unlike_sites_e": {"O1": -1.09, "O2": -1.01}, "mean_basin_volumes_Å3": {"K": 21.2, "Rh": 11.6, "Se": 8.5, "O": 15.1}}, "structure": {"cell": {"a": 4.885, "c": 24.962}, "sites": [["K", "3a", 0, 0, 0], ["Rh", "3b", 0, 0, 0.5], ["Se", "6c", 0, 0, 0.2361], ["O", "6c", 0, 0, 0.301], ["O", "18f", -0.0025, 0.3432, 0.1177]], "relaxed_in": "r²SCAN", "starting_structure": "a calculated one from the Alexandria database"}, "ground_state": {"method": "r²SCAN", "program": "our DFT code", "energy_above_hull_meV_per_atom": 10, "magnetic_order": "none"}, "run_times": {"this_property": ["Our DFT code, r²SCAN single point with Bader charges (12 atoms, 256 k-points): 19 s on 4 vCPUs (Intel Xeon)."]}}